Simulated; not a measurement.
{"material": "amorphous Si₆₅Ba₃₅ oxynitride with 55% N", "nominal_atomic_percent": {"Ba": 15.26, "N": 31.03, "O": 25.38, "Si": 28.33}, "how_its_cells_were_made": "The learned potential PET-MAD-S 1.6 cooled 6 melts of about 102 atoms (starting temperature 3400 to 4200 K) at 76 to 93 K/ps, with its pressure corrected to DFT's, to 45% of their starting temperature, and then to 300 K in a few ps. VASP, in r²SCAN+rVV10 without spin, then relaxed each glass's atoms and volume at 0 K. Springs kept the hot anions from pairing. So fast a quench leaves more disorder than a real glass has, and the composition may really crystallise or unmix.", "cell": "Number 1 of 6. One cell's values scatter about the glass's.", "atoms_in_the_cell": {"Ba": 16, "N": 32, "O": 26, "Si": 29}, "structure": {"method": "A learned potential's quench, last relaxed in r²SCAN+rVV10 by our DFT code.", "cubic_cell_side_angstrom": 11.731, "positions_angstrom": {"Ba": [[11.03, 2.79, 5.04], [5.09, 10.12, 9.77], [8.91, 4.21, 8.12], [0.65, 5.44, 1.99], [6.35, 9.5, 5.75], [1.78, 5.18, 9.36], [3.2, 7.91, 0.47], [9.05, 2.18, 1.26], [6.67, 1.42, 6.33], [2.67, 11.3, 5.1], [9.26, 6.66, 3.99], [0.87, 1.31, 0.99], [6.22, 4.95, 10.76], [8.84, 7.77, 9.03], [6.03, 4.78, 2.99], [1.24, 8.7, 7.88]], "N": [[0.93, 6.47, 6.0], [4.9, 7.46, 2.55], [10.59, 11.38, 11.64], [10.84, 1.86, 7.5], [10.41, 8.07, 6.24], [6.68, 11.62, 1.18], [2.74, 0.03, 11.04], [11.01, 3.74, 9.57], [6.39, 1.97, 2.52], [2.58, 6.81, 4.14], [8.93, 4.93, 11.2], [7.42, 8.49, 3.34], [3.92, 2.83, 3.96], [1.42, 4.16, 4.35], [5.58, 6.03, 7.73], [9.89, 10.04, 4.23], [3.37, 4.78, 6.14], [9.82, 11.32, 8.85], [9.06, 0.49, 6.05], [11.44, 10.82, 6.51], [4.96, 0.16, 3.68], [4.7, 1.28, 9.6], [8.82, 9.9, 1.46], [4.34, 1.47, 1.05], [2.86, 2.98, 10.96], [7.22, 6.49, 1.25], [0.37, 1.07, 9.87], [10.26, 8.58, 11.03], [6.76, 2.21, 11.26], [3.44, 7.69, 9.14], [3.84, 1.96, 6.74], [7.75, 11.23, 3.77]], "O": [[6.72, 3.01, 8.64], [7.54, 9.86, 8.2], [6.14, 7.63, 9.75], [9.98, 1.1, 3.48], [8.8, 4.6, 2.28], [7.87, 10.38, 10.73], [1.52, 1.57, 3.53], [4.07, 8.95, 4.87], [7.24, 0.57, 9.04], [11.44, 5.95, 11.02], [2.54, 5.48, 0.13], [0.72, 7.84, 0.77], [10.02, 6.71, 1.27], [0.89, 9.12, 5.01], [11.61, 7.22, 3.56], [2.35, 3.46, 1.87], [4.73, 4.32, 0.95], [5.18, 6.53, 5.06], [2.54, 0.1, 8.3], [11.14, 3.56, 0.54], [0.69, 10.43, 9.7], [10.1, 5.28, 6.1], [11.14, 6.46, 8.28], [5.63, 3.97, 5.8], [4.92, 11.36, 7.39], [6.3, 9.01, 0.76]], "Si": [[4.01, 0.86, 7.99], [1.74, 0.01, 9.73], [7.37, 10.22, 0.59], [8.52, 9.74, 3.17], [11.06, 11.38, 10.03], [8.17, 10.98, 9.15], [10.96, 9.52, 5.53], [1.04, 7.54, 4.58], [6.05, 1.48, 0.83], [9.98, 9.9, 0.25], [6.49, 0.19, 2.92], [4.17, 7.54, 4.07], [8.69, 5.69, 1.03], [9.3, 11.72, 4.45], [11.07, 7.36, 0.12], [2.09, 5.44, 5.2], [6.49, 7.82, 2.02], [4.95, 7.14, 8.79], [10.59, 4.49, 11.05], [4.06, 3.21, 5.7], [2.26, 3.01, 3.47], [10.33, 0.2, 7.15], [4.96, 5.47, 6.3], [11.03, 6.53, 6.66], [4.65, 1.65, 2.86], [11.38, 2.28, 8.98], [3.21, 4.04, 0.51], [6.36, 1.84, 9.68], [3.64, 1.49, 11.1]]}}, "density": {"method": "The volume that VASP's r²SCAN+rVV10 gave after the learned potential's quench.", "known_error": "It was 4% from the measured density (root mean square) in 45 oxide glasses and dense films.", "g_per_cm3": 3.99}, "thermal_conductivity": {"method": "Calculated by the harmonic theory of Allen and Feldman, in r²SCAN+rVV10 without spin, by our plane-wave PAW DFT code. That relaxed the cell's atoms again at its volume, to 0.003 eV/Å, and found its force constants by perturbation theory, at 500 eV and Γ. They were interpolated to 4×4×4 wavevectors, with the long-ranged forces of the Born charges. A mode's diffusivity sums its couplings to the others by the heat flux, and we gave that sum's delta function a Gaussian's standard deviation of 1.3 meV, which is four spacings of the lower half of the modes. The modes have Bose–Einstein statistics, and the structure is frozen at every temperature. Anharmonicity, the long free paths of sound waves, any electrons' heat and a film's interfaces are left out.", "known_error": "It usually reads low, and it failed its check on films. For about 55 bulk oxide glasses at room temperature, it gave a median 0.8 of the measured value, and 0.65 to 1.1 for eight in ten. About a quarter of those were measured as diffusivities, which we multiplied by our own heat capacities. For 19 oxide and nitride films the median was 0.8 too, but that range was 0.5 to 1.6, and it predicted the changes between one laboratory's films no better than assuming none. In–Zn and In–Ga–Zn oxides read 0.45 to 0.75, and no oxide of Hf or Zr could be checked. Other temperatures are nearly unchecked, and the cold values can be much lower still, as Si₃N₄'s was at 100 K.", "at_300_k_w_per_m_k": 0.575, "along_x_y_and_z_at_300_k_w_per_m_k": [0.57, 0.552, 0.603], "by_temperature_w_per_m_k": {"100 K": 0.291, "150 K": 0.398, "200 K": 0.476, "250 K": 0.533, "300 K": 0.575, "400 K": 0.632, "500 K": 0.665, "600 K": 0.687}}, "dielectric_response": {"method": "Perturbation theory in r²SCAN+rVV10 by our DFT code, on a shifted 2×2×2 mesh, with the ions' part from the harmonic modes at Γ. One soft mode can dominate that part in a cell.", "known_error": "These weren't themselves checked against measurements. In 356 oxide cells both constants were a median 2% above those of a method in VASP, whose static constant erred by about 25% against measured oxides. That one was 1.6 to 1.8 times too high for five of nine films with much La or Zr, and only 0.4 to 0.6 of the four highest measured constants, those of Nb₂O₅, SrTa₂O₆, LaLuO₃ and a bismuth borate.", "electronic_dielectric_constant": 3.47, "static_dielectric_constant": 11.3, "mean_born_charges_e": {"Ba": 2.67, "N": -2.35, "O": -2.05, "Si": 2.96}}, "run_times": ["r²SCAN+rVV10 relaxation, perturbation theory with a field and Allen–Feldman sums in our DFT code (103 atoms): 559 s on 16 vCPUs (AMD EPYC)."]}